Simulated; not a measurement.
{"formula": "Gd2Mn3Cu9P7", "space_group": "P-6", "property": "plasma frequency and Fermi velocity", "method": {"name": "r²SCAN", "program": "The DFT code and BoltzTraP2 26.3.1", "known_error": "In our tests on 28 metals, its plasma frequencies missed the measured ones by 13% in the median and were mostly too high, most of all in the magnets Fe and FeSn, at 1.7 and 2.6 times the measured."}, "notes": ["BoltzTraP2 interpolated the bands from 1430 irreducible k-points. The sums over the Fermi surface are at 300 K, without spin–orbit coupling, averaged over magnetic domains. The plasma frequency is Drude's, unscreened. All electrons are taken to have one mean free path λ, which isn't calculated. Correlations that make electrons heavier are left out.", "These are the figures of the magnetic order that is given, and can change much with that order.", "The remaining notes are on the crystal's structure and ground state.", "r²SCAN can give a metal moments that are too large, or that the real one lacks, and can choose the wrong order."], "caution": "Some of these results are doubtful; see the notes after them.", "values": {"plasma_frequency_eV": 1.09, "rms_fermi_velocity_1e5_m_per_s": 2.8, "resistivity_times_mean_free_path_1e-16_ohm_m2": 121, "lowest_plasma_frequency_eV": 0.86, "highest_plasma_frequency_eV": 1.45, "resistivity_times_mean_free_path_along_best_axis_1e-16_ohm_m2": 69.7, "resistivity_times_mean_free_path_along_worst_axis_1e-16_ohm_m2": 192, "spin_polarisation_of_current_percent": 21}, "structure": {"cell": {"a": 9.539, "c": 3.792}, "sites": [["Gd", "1a", 0, 0, 0], ["Gd", "1d", "1/3", "2/3", 0.5], ["Mn", "3j", 0.4466, 0.206, 0], ["Cu", "3j", 0.0948, 0.7203, 0], ["Cu", "3k", 0.0435, 0.2854, 0.5], ["Cu", "3k", 0.5015, 0.4497, 0.5], ["P", "1f", "2/3", "1/3", 0.5], ["P", "3j", 0.082, 0.4582, 0], ["P", "3k", 0.2473, 0.2078, 0.5]], "relaxed_in": "r²SCAN", "starting_structure": "a measured one from the Crystallography Open Database"}, "ground_state": {"method": "r²SCAN", "program": "dft", "energy_above_hull_meV_per_atom": 0, "magnetic_order": "ferrimagnetic", "kind_of_order_is_decided_in_this_method": false}, "notes_on_the_results": {"notes": ["The plasma frequency is 0.86 eV in the ab plane and 1.45 along c, with a root mean square of 1.09.", "The resistivity times λ is 192 × 10⁻¹⁶ Ω m² in the ab plane and 69.7 along c, with a harmonic mean of 121.", "The mean plasma frequency is 0.85 eV for the majority spin and 0.68 eV for the minority spin, which add in squares. In these sums the two spins have 0.05 and 0.04 states per eV and atom, with root-mean-square velocities of 2.94 and 2.62 × 10⁵ m/s. With one relaxation time, the current's spin polarisation is 21%, in favour of the majority spin.", "In this method it has few carriers, whose number rests on a slight overlap of the bands, so these figures are only rough.", "The remaining notes are on the crystal's structure and ground state.", "The magnetic order is undecided, since the lowest states are too close to rank with confidence.", "A non-collinear magnetic order, of which none was calculated, is likely to be lower.", "In its magnetic order, a distortion shifts atoms by up to 0.04 Å, which is averaged out in the structure that is given."]}, "run_times": {"this_property": ["r²SCAN single point with band energies, 17 runs (21 atoms, 468 k-points, spin-polarised): from 2.3 min (bands at 72 k-points) to 4.3 min (bands at 238 k-points) on 16 vCPUs (AMD EPYC), summing to 56 min.", "BoltzTraP2, band interpolation and Boltzmann transport, 4 runs (21 atoms): from 3 s (11 bands, 72 irreducible k-points) to 21 s (12 bands, 1,430 irreducible k-points) on 4 vCPUs (AMD EPYC), summing to 31 s.", "Together these used 15 vCPU-hours."]}}